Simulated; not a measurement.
{"formula": "Ca3Np2PuN6", "space_group": "C2/m", "property": "relaxed structure and formation energy", "method": {"name": "r²SCAN", "program": "dft", "known_error": "On compounds of Pa to Cm in our tests, with or without rVV10, it missed over 50 measured formation enthalpies by 0.07 to 0.08 eV per atom and 147 volumes by 2.2% on average."}, "notes": ["A learned potential took the relaxation's first steps, and DFT finished it. No distortion of lower symmetry was looked for, except any that an order of spins or orbitals brings, so the crystal may be unstable against one.", "The values with spin–orbit coupling rest on a further run, with no atom moved and the spins started along c. All the others leave it out. With Pa to Cm we haven't tested the coupling's effect on the formation energy against measurement, and it can differ much between functionals and between programs.", "The hull is built from a list of measured and predicted phases of these elements, in the same method. Most of those were relaxed by a learned potential and then loosely by DFT, which in a few left the potential's cell as it was.", "In our tests the cohesive energies of Th to Cm missed by up to 1 eV per atom.", "The density takes Pu's mass number as 244.", "The states at the Fermi level are averaged over about 0.1 eV.", "A label such as Ca1 counts that element's sites, in the structure's order.", "Our list of phases has no other structure of this formula, so none was compared.", "A partly filled 5f shell has several states in r²SCAN, and a calculation can end in one that is up to 0.1 eV per atom above the lowest, with another gap and another ranking of the magnetic orders. In our tests, r²SCAN's volumes for metals with moments on uranium, plutonium or americium ran from 6% too small to 15% too large.", "The moments on neptunium and plutonium are the spins alone, without the orbital moment, which opposes the spin and is usually as large or larger. The real moments on neptunium and plutonium, and their order, may be quite different, and in many such metals they vanish.", "Neptunium and plutonium have no stable isotopes, so this crystal is radioactive.", "DFT can miss strong correlation in the 5f bands of neptunium and plutonium, so the real states at the Fermi level may be quite different.", "r²SCAN can give a metal moments that are too large, or that the real one lacks, and can choose the wrong order."], "values": {"formation_energy_eV_per_atom": -1.502, "energy_above_hull_meV_per_atom": 0, "cohesive_energy_eV_per_atom": 5.41, "band_gap_eV": 0.0, "states_at_fermi_level_per_eV_per_atom": 0.31, "unenhanced_sommerfeld_coefficient_mJ_per_K2_per_mol_of_atoms": 0.73, "density_g_per_cm3": 8.44, "volume_Å3_per_atom": 15.13, "magnetic_order": "ferromagnetic", "kind_of_order_is_decided_in_this_method": true, "net_moment_μB_per_formula_unit": 10.0, "formation_energy_with_spin_orbit_eV_per_atom": -1.521, "band_gap_with_spin_orbit_eV": 0.0, "states_at_fermi_level_with_spin_orbit_per_eV_per_atom": 0.42, "dimensions_of_bonding": 3, "is_polar": false, "nearest_neighbours_Å": {"Np–N": 2.33, "Pu–N": 2.4, "Ca–N": 2.56}, "neighbours": {"Ca1 and Ca2": "6 N at 2.56 to 2.61 Å [CaN₆ octahedron, angles 85 to 95°]", "Np": "6 N (1 at 2.33, 3 at 2.37 and 2 at 2.38 Å), 6 Ca (2 at 3.49 and 4 at 3.50 Å), 2 Pu at 3.50 Å and 4 Np (2 at 3.50 and 2 at 3.51 Å) [NpN₆ octahedron, angles 85 to 95°]", "Pu": "6 N (2 at 2.40 and 4 at 2.41 Å), 6 Ca (4 at 3.49 and 2 at 3.50 Å), 4 Np at 3.50 Å and 2 Pu at 3.50 Å [PuN₆ octahedron, angles 84 to 96°]", "N1": "2 Np at 2.37 Å, 1 Pu at 2.40 Å and 3 Ca (1 at 2.56 and 2 at 2.59 Å)", "N2": "3 Np (1 at 2.37 and 2 at 2.38 Å) and 3 Ca (2 at 2.58 and 1 at 2.59 Å)", "N3": "1 Np at 2.33 Å, 2 Pu at 2.41 Å and 3 Ca (2 at 2.56 and 1 at 2.61 Å)"}, "shortest_distances_of_other_pairs_Å": {"Ca–Ca": 3.5}, "lowest_mixture_of_other_formulas": [{"formula": "CaNpN2", "space_group": "R-3m", "share_of_atoms": 0.5, "formation_energy_eV_per_atom": -1.523, "structure_is_from": "OQMD"}, {"formula": "Ca3NpPu2N6", "space_group": "C2/m", "share_of_atoms": 0.5, "formation_energy_eV_per_atom": -1.48, "structure_is_from": "Alexandria"}], "energy_above_that_mixture_meV_per_atom": 0}, "structure": {"cell": {"a": 15.216, "b": 3.498, "c": 7.006, "beta": 103.14}, "sites": [["Ca", "2a", 0, 0, 0], ["Ca", "4i", 0.3335, 0, 0.6665], ["Np", "4i", 0.3336, 0, 0.1668], ["Pu", "2c", 0, 0, 0.5], ["N", "4i", 0.1613, 0, 0.6034], ["N", "4i", 0.1743, 0, 0.0663], ["N", "4i", 0.4904, 0, 0.2605]], "relaxed_in": "r²SCAN", "before_relaxation": {"source": "a calculated one from the Alexandria database", "space_group": "C2/m", "cell": {"a": 15.174, "b": 3.496, "c": 6.971, "beta": 103.02}, "sites": [["Ca", "2a", 0, 0, 0], ["Ca", "4i", 0.3338, 0, 0.6663], ["Np", "4i", 0.3336, 0, 0.1676], ["Pu", "2c", 0, 0, 0.5], ["N", "4i", 0.1618, 0, 0.6091], ["N", "4i", 0.1754, 0, 0.062], ["N", "4i", 0.4881, 0, 0.2628]]}}, "notes_on_the_results": {"notes": ["Through its 6 N, Ca1 shares edges with 6 Ca, 4 Np and 2 Pu, and corners with 2 Np and 4 Pu. Through its 6 N, Ca2 shares edges with 6 Ca, 4 Np and 2 Pu, and corners with 5 Np and 1 Pu. Through its 6 N, Np shares edges with 6 Ca, 4 Np and 2 Pu, and corners with 6 Ca. Through its 6 N, Pu shares edges with 6 Ca, 4 Np and 2 Pu, and corners with 6 Ca.", "The formation energy is relative to fcc Ca, α-Np, distorted δ-Pu (not its usual form, antiferromagnetic in r²SCAN, unlike the real metal) and N₂ molecules."]}, "run_times": {"relaxation_and_ground_state": ["The learned potential PET-OMat, first guess at the structure, which DFT may not use (12 atoms): 10 s on 4 vCPUs (AMD EPYC).", "r²SCAN single point (12 atoms, 60 k-points, spin-polarised): 63 s on 4 vCPUs (Intel Xeon).", "r²SCAN single point, 21 runs (spin-polarised): from 27 s (12 atoms, 200 k-points, light settings) to 36 min (48 atoms, 60 k-points, light settings) on 16 vCPUs, summing to 89 min.", "r²SCAN single point (48 atoms, 60 k-points, spin-polarised): 40 min on 32 vCPUs (Intel Xeon).", "r²SCAN relaxation, 2 runs (spin-polarised): 2.9 min (12 atoms, 240 k-points, 8 steps) and 4.7 min (24 atoms, 144 k-points, 7 steps) on 16 vCPUs (AMD EPYC).", "r²SCAN relaxation, 4 runs (spin-polarised): from 21 min (24 atoms, 144 k-points, 8 steps) to 80 min (48 atoms, 32 k-points, 11 steps) on 32 vCPUs, summing to 2.8 h.", "r²SCAN relaxation, with its SCF unconverged, 4 runs (spin-polarised): from 2.1 min (24 atoms, 144 k-points) to 9.6 min (48 atoms, 60 k-points) on 16 vCPUs, summing to 19 min.", "r²SCAN single point, with its SCF unconverged (48 atoms, 60 k-points, spin-polarised): 10 min on 16 vCPUs (AMD EPYC).", "r²SCAN single point with band energies, 3 runs (12 atoms, 640 k-points, spin-polarised): from 2.2 min (bands at 28 k-points) to 2.5 min (bands at 341 k-points) on 16 vCPUs (AMD EPYC), summing to 7.0 min.", "r²SCAN single point with density of states (12 atoms, 108 k-points, 864-point k-mesh for the density of states, spin-polarised): 55 s on 16 vCPUs (AMD EPYC).", "r²SCAN+SOC single point with density of states (12 atoms, 108 k-points, 864-point k-mesh for the density of states): 4.3 min on 16 vCPUs (AMD EPYC).", "Together these used 148 vCPU-hours."]}}